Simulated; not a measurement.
{"formula": "LuTe3", "space_group": "Cmcm", "property": "Bader charges", "method": {"name": "r²SCAN+rVV10, with Bader's analysis of the density", "program": "our DFT code", "known_error": "In our tests on over 100 crystals, our DFT code's and VASP's mean charges of an element differed by 0.01 e in the median, and by about 0.3 e at most, in perchlorates, where our DFT code's match a calculation with all the electrons."}, "notes": ["Sites are numbered by element in the order of the structure's list, and are given only where an element's atoms differ by 0.05 e or more.", "A Bader charge is not an oxidation state: in a salt it's usually smaller, and in an alloy it also counts how the atoms share the space.", "Our own script averages the atoms' charges, and gives any maximum of the density on a bond between two like atoms of a non-metal or metalloid to those atoms.", "Electrons between the atoms, as in an electride, count as an atom's unless the density has a maximum there.", "The values leave out spin–orbit coupling."], "structure": {"cell": {"a": 4.223, "b": 25.357, "c": 4.346}, "sites": [["Lu", "4c", 0, 0.1709, 0.25], ["Te", "4c", 0, 0.2937, 0.25], ["Te", "4c", 0, 0.5737, 0.25], ["Te", "4c", 0, 0.9262, 0.25]], "relaxed_in": "r²SCAN+rVV10", "starting_structure": "a calculated one from the Materials Project"}, "values": {"mean_charges_e": {"Lu": 1.78, "Te": -0.59}, "charges_of_unlike_sites_e": {"Te1": -1.17, "Te2": -0.31, "Te3": -0.29}, "mean_basin_volumes_Å3": {"Lu": 15.7, "Te": 33.5}}, "ground_state": {"method": "r²SCAN+rVV10", "program": "our DFT code", "energy_above_hull_meV_per_atom": 30, "magnetic_order": "none"}, "run_times": {"this_property": ["Our DFT code, r²SCAN+rVV10 single point with Bader charges (8 atoms, 480 k-points): 12 s on 16 vCPUs (AMD EPYC)."]}}